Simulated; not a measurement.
{"material": "amorphous Dy₀.₇Hf₀.₃O₁.₆₅ on monolayer MoS₂", "family": "amorphous insulators on monolayer channels", "design": {"channel": "MoS2", "host": "Dy", "guest": "Hf", "share": 0.3, "nitrogen": 0}, "what": "one periodic stack of partly crystallised Dy₀.₇Hf₀.₃O₁.₆₅ and monolayer MoS₂, with two interfaces", "formula": "Dy28Hf12Mo12H8O70S24", "method": "A stack is periodic, with one perfect trigonal prismatic sheet of 12 formula units between the two faces of a film of the insulator. The film was melted and quenched alone by the learned potential PET-MAD, with every mass set to 25 u, and four hydrogens on each face, which extra anions balance (two H₂O in an oxide). Restraints kept it within 21 Å, the anions apart, and each hydrogen on an anion near its face. That potential, with D3's dispersion, laid the sheet on the film and set the stack's height. Then r²SCAN+rVV10 relaxed its atoms for up to about eight steps at Γ, and r²SCAN at one other k-point lined up the sheet and the film's middle by the potentials at their atoms. The insulator's edges are medians over 6 cells of the glass alone, which PET-MAD quenched and r²SCAN relaxed. They are from PBE0 with 1/ε∞ of exact exchange, in one snapshot of PET-MAD's zero-point and 300 K vibrations. The sheet is cut from the 2H crystal, as r²SCAN+rVV10 relaxes that. Its edges are the free sheet's in HSE06, each moved as spin–orbit coupling moves r²SCAN's. The code is our DFT code, but for the crystal, the spin–orbit shifts and the glass's ε∞, which are VASP's.", "check_against_measurements": {"summary": "This method failed its check, against 20 barriers for holes by photoemission on MoS₂ and WS₂ of one or more layers. A change of insulator was 1.31 eV off (root mean square), where 0.5 was allowed and predicting no change gives 1.28. The values were 1.0 eV off, and the worst, one each of TiO₂ and ZnO, 2.5 eV. Three changes of channel on silica were 0.95 eV off, against 0.57. Six conduction edges by internal photoemission were from 0.4 eV too low to 1.4 eV too high. These figures are from before hydrogen was tethered to the anions in the melt. The channel's gap, which the barrier for electrons subtracts, is unchecked, as are the density, the permittivity and the bonds.", "properties": {}}, "known_limit": "Where our DFT code holds a lanthanide's 4f shell in the core, it uses pslibrary's PAW files with an added f projector. That projector was set by agreement with VASP, so a repeat in VASP isn't wholly independent.", "caveats": ["The barriers rest on the dipoles of the film's faces, which the potential and the assumed amount of hydrogen set, and the standard errors leave that out. The potential feels no long-range field, and nothing keeps a film unpolarised. So a stack's barriers are for the film's middle, between faces whose own can differ by 2 eV. An insulator that is grown on a sheet may meet it quite differently, and its screening of the sheet's gap isn't included.", "A stack has a gap if r²SCAN gives it over 0.3 eV at its one k-point. The others are averaged in, and the mean is unsound if they are the majority.", "The learned potential treated Dy as Y. DFT has Dy with its 4f shell in the core, so the edges leave out any 4f levels.", "By our own rule, a cell is partly crystallised if its cations' strongest Bragg peak is over half a perfect crystal's. Glassy ones have 0.15 to 0.4 of it, and some lie between.", "The hybrid's gaps of these glasses can miss those of real films by about 2 eV either way. Silica's is 9.9 eV against a measured 8.9 (Afanas'ev and Stesmans, 2000).", "The quick quench leaves defects in some films, such as molecules of water, or silicon with under four anions."], "this_stack": {"electron_barrier_ev": 3.576, "hole_barrier_ev": 0.205, "r2scan_gap_at_one_k_point_ev": 1.357}, "mean_of_all_stacks": {"electron_barrier_ev": 3.273, "hole_barrier_ev": 0.509, "percent_with_a_gap": 100.0}, "partly_crystallised": true, "strongest_bragg_peak_of_the_cations": 0.576, "closest_pair_across_without_hydrogen": {"atoms": "S–O", "angstrom": 2.51}, "hydrogens_on_no_anion": 0, "oxygens_with_two_or_more_hydrogens": 0, "quench_ps": 14.4, "structure_from_learned_potential": {"lattice_angstrom": [[11.0, 0.0, 0.0], [-5.5, 9.526, 0.0], [0.0, 0.0, 22.765]], "sites_fractional": [["Mo", 0.1493, 0.6535, 0.0671], ["S", 0.8168, 0.3207, 0.997], ["S", 0.8165, 0.3197, 0.1343], ["Mo", 0.3139, 0.9855, 0.0671], ["S", 0.9846, 0.6528, 0.9977], ["S", 0.9821, 0.6542, 0.1345], ["Mo", 0.152, 0.1538, 0.0638], ["S", 0.8173, 0.8178, 0.9954], ["S", 0.8163, 0.8192, 0.1327], ["Mo", 0.3162, 0.4859, 0.0653], ["S", 0.9852, 0.1554, 0.9952], ["S", 0.9841, 0.1495, 0.1302], ["Mo", 0.4835, 0.8192, 0.0648], ["S", 0.1503, 0.4888, 0.9978], ["S", 0.1504, 0.4861, 0.1348], ["Mo", 0.482, 0.3213, 0.0657], ["S", 0.1505, 0.9853, 0.9965], ["S", 0.1479, 0.9874, 0.1341], ["Mo", 0.6509, 0.6527, 0.0643], ["S", 0.3178, 0.3221, 0.9961], ["S", 0.3153, 0.3202, 0.1334], ["Mo", 0.8185, 0.9849, 0.0631], ["S", 0.4825, 0.6521, 0.9964], ["S", 0.4847, 0.6529, 0.1329], ["Mo", 0.6507, 0.1537, 0.0659], ["S", 0.3143, 0.8194, 0.9988], ["S", 0.3187, 0.8209, 0.1348], ["Mo", 0.8169, 0.4866, 0.0656], ["S", 0.4788, 0.1516, 0.9999], ["S", 0.4825, 0.1548, 0.1344], ["Mo", 0.9828, 0.8194, 0.0651], ["S", 0.6502, 0.485, 0.997], ["S", 0.6501, 0.4877, 0.1327], ["Mo", 0.9833, 0.32, 0.0651], ["S", 0.6508, 0.9877, 0.9972], ["S", 0.6539, 0.985, 0.131], ["O", 0.1105, 0.1014, 0.4085], ["Dy", 0.4455, 0.9034, 0.7108], ["Hf", 0.5198, 0.8164, 0.5237], ["O", 0.1241, 0.0017, 0.6189], ["Hf", 0.6432, 0.8531, 0.3831], ["O", 0.0513, 0.4813, 0.6033], ["O", 0.738, 0.271, 0.7099], ["O", 0.5872, 0.1615, 0.8827], ["O", 0.4906, 0.8864, 0.3557], ["O", 0.2212, 0.5264, 0.7159], ["O", 0.0425, 0.2877, 0.3538], ["Dy", 0.8233, 0.64, 0.3167], ["O", 0.6497, 0.9114, 0.6972], ["Dy", 0.4961, 0.3401, 0.3499], ["O", 0.5106, 0.0688, 0.7786], ["O", 0.9026, 0.8107, 0.4618], ["O", 0.6939, 0.85, 0.5705], ["Dy", 0.7663, 0.2032, 0.3118], ["Dy", 0.0936, 0.1353, 0.6841], ["O", 0.0697, 0.7015, 0.4034], ["O", 0.1829, 0.9912, 0.4943], ["O", 0.4986, 0.8685, 0.901], ["O", 0.1367, 0.7638, 0.591], ["Dy", 0.0813, 0.2918, 0.8216], ["O", 0.9074, 0.5538, 0.6805], ["Dy", 0.1004, 0.4598, 0.2975], ["O", 0.2153, 0.7653, 0.7062], ["O", 0.2571, 0.2797, 0.7533], ["Hf", 0.2802, 0.7727, 0.385], ["O", 0.4501, 0.0841, 0.6625], ["O", 0.358, 0.3734, 0.409], ["O", 0.6747, 0.9651, 0.4574], ["O", 0.8532, 0.7332, 0.6054], ["O", 0.3212, 0.1037, 0.8427], ["O", 0.9717, 0.1947, 0.7416], ["O", 0.4695, 0.2266, 0.4433], ["O", 0.5333, 0.6945, 0.4513], ["O", 0.4997, 0.553, 0.7862], ["Dy", 0.2544, 0.6535, 0.6246], ["O", 0.6265, 0.4843, 0.2732], ["Hf", 0.2837, 0.2036, 0.4698], ["O", 0.6995, 0.715, 0.36], ["O", 0.3716, 0.8254, 0.4655], ["Hf", 0.6947, 0.4293, 0.6826], ["O", 0.7205, 0.4935, 0.3869], ["O", 0.4424, 0.8654, 0.6013], ["O", 0.2564, 0.3445, 0.5166], ["O", 0.9108, 0.4552, 0.316], ["Dy", 0.8123, 0.9796, 0.7761], ["O", 0.5537, 0.1782, 0.3378], ["O", 0.9725, 0.1089, 0.5165], ["O", 0.2047, 0.8311, 0.8491], ["Dy", 0.9675, 0.3724, 0.6925], ["Dy", 0.5351, 0.0668, 0.4289], ["O", 0.0178, 0.052, 0.8335], ["O", 0.0007, 0.88, 0.3294], ["O", 0.6203, 0.3887, 0.7678], ["Dy", 0.6718, 0.1223, 0.6217], ["O", 0.7048, 0.7786, 0.829], ["O", 0.25, 0.7718, 0.2867], ["Dy", 0.7402, 0.2964, 0.8111], ["O", 0.7215, 0.3544, 0.6042], ["Dy", 0.6977, 0.6233, 0.4558], ["Dy", 0.9285, 0.5785, 0.5778], ["O", 0.5885, 0.0703, 0.2479], ["Hf", 0.0786, 0.8951, 0.4116], ["Dy", 0.0573, 0.3085, 0.5597], ["O", 0.2964, 0.1759, 0.2939], ["Hf", 0.3721, 0.473, 0.7179], ["O", 0.9743, 0.4219, 0.7935], ["O", 0.9438, 0.7563, 0.7862], ["O", 0.4835, 0.6122, 0.6488], ["O", 0.7169, 0.6279, 0.7064], ["O", 0.971, 0.246, 0.2503], ["O", 0.4761, 0.3725, 0.6667], ["O", 0.5737, 0.504, 0.5339], ["Dy", 0.0729, 0.1155, 0.3148], ["O", 0.2877, 0.9629, 0.3795], ["Dy", 0.3767, 0.0289, 0.2877], ["O", 0.0411, 0.3923, 0.4716], ["Dy", 0.9119, 0.4639, 0.4201], ["Dy", 0.4067, 0.1859, 0.7407], ["Hf", 0.7185, 0.6187, 0.7946], ["O", 0.8165, 0.5046, 0.4954], ["O", 0.8087, 0.0267, 0.3479], ["Dy", 0.024, 0.7995, 0.6823], ["O", 0.8271, 0.1502, 0.8432], ["Dy", 0.1672, 0.6368, 0.7918], ["O", 0.3855, 0.2296, 0.5555], ["Dy", 0.9174, 0.1578, 0.4326], ["Dy", 0.9643, 0.9238, 0.547], ["O", 0.3648, 0.6094, 0.5457], ["Hf", 0.7025, 0.7772, 0.6514], ["Dy", 0.3121, 0.993, 0.5798], ["O", 0.7663, 0.5078, 0.8574], ["O", 0.1766, 0.002, 0.7378], ["O", 0.892, 0.917, 0.6961], ["O", 0.2186, 0.3437, 0.6349], ["Hf", 0.4053, 0.4278, 0.5854], ["Hf", 0.421, 0.9577, 0.8526], ["O", 0.8936, 0.1937, 0.6264], ["O", 0.2439, 0.5151, 0.8456], ["O", 0.566, 0.0985, 0.5319], ["Dy", 0.4674, 0.6807, 0.8562], ["Hf", 0.1048, 0.9372, 0.8173], ["O", 0.405, 0.7935, 0.7961], ["O", 0.7665, 0.2333, 0.4111], ["O", 0.2428, 0.5791, 0.3697], ["Dy", 0.6071, 0.3189, 0.5229], ["Dy", 0.2989, 0.5116, 0.4518], ["H", 0.9581, 0.2393, 0.2083], ["H", 0.6019, 0.0245, 0.2146], ["H", 0.3237, 0.7635, 0.2673], ["H", 0.5975, 0.4738, 0.2328], ["H", 0.7838, 0.105, 0.8798], ["H", 0.3514, 0.1783, 0.8707], ["H", 0.8323, 0.5583, 0.8882], ["H", 0.6183, 0.1722, 0.9226]]}, "structure_after_r2scan": {"lattice_angstrom": [[11.0, 0.0, 0.0], [-5.5, 9.526, 0.0], [0.0, 0.0, 22.765]], "sites_fractional": [["Mo", 0.1241, 0.5731, 0.0633], ["S", 0.7916, 0.2388, 0.9961], ["S", 0.7907, 0.2402, 0.1322], ["Mo", 0.2886, 0.9038, 0.0638], ["S", 0.9573, 0.5732, 0.9947], ["S", 0.9572, 0.5723, 0.1323], ["Mo", 0.1246, 0.0732, 0.0634], ["S", 0.7912, 0.741, 0.9952], ["S", 0.79, 0.7369, 0.133], ["Mo", 0.291, 0.4066, 0.0621], ["S", 0.956, 0.0717, 0.9955], ["S", 0.9594, 0.0726, 0.1329], ["Mo", 0.4579, 0.7405, 0.0634], ["S", 0.1226, 0.4054, 0.9942], ["S", 0.1274, 0.4089, 0.1314], ["Mo", 0.456, 0.2391, 0.0632], ["S", 0.1228, 0.9054, 0.9949], ["S", 0.1233, 0.9061, 0.1325], ["Mo", 0.6245, 0.5727, 0.0631], ["S", 0.29, 0.2388, 0.9938], ["S", 0.2908, 0.2411, 0.1317], ["Mo", 0.7911, 0.9058, 0.0656], ["S", 0.4592, 0.5752, 0.9938], ["S", 0.4572, 0.5721, 0.1313], ["Mo", 0.6229, 0.0714, 0.0643], ["S", 0.291, 0.7392, 0.9946], ["S", 0.2906, 0.7384, 0.1324], ["Mo", 0.7903, 0.4061, 0.0634], ["S", 0.4541, 0.0692, 0.9962], ["S", 0.4539, 0.0718, 0.1321], ["Mo", 0.9569, 0.7391, 0.0638], ["S", 0.6237, 0.4054, 0.9943], ["S", 0.6231, 0.4053, 0.1316], ["Mo", 0.9583, 0.2394, 0.0643], ["S", 0.6265, 0.9068, 0.9961], ["S", 0.6229, 0.9054, 0.1332], ["O", 0.1194, 0.1275, 0.4096], ["Dy", 0.4531, 0.9324, 0.7112], ["Hf", 0.5277, 0.8421, 0.5251], ["O", 0.1346, 0.0281, 0.6196], ["Hf", 0.6479, 0.8737, 0.3844], ["O", 0.0589, 0.5084, 0.6041], ["O", 0.7428, 0.2972, 0.7105], ["O", 0.5957, 0.1875, 0.8854], ["O", 0.4966, 0.9088, 0.3555], ["O", 0.2263, 0.5518, 0.7171], ["O", 0.043, 0.3067, 0.3555], ["Dy", 0.8381, 0.6669, 0.3207], ["O", 0.6566, 0.9384, 0.698], ["Dy", 0.5096, 0.3662, 0.3513], ["O", 0.5145, 0.0978, 0.7789], ["O", 0.9134, 0.8353, 0.4628], ["O", 0.7012, 0.876, 0.5711], ["Dy", 0.7769, 0.2219, 0.3146], ["Dy", 0.1014, 0.1619, 0.684], ["O", 0.0723, 0.7248, 0.4], ["O", 0.1926, 0.0171, 0.4947], ["O", 0.4874, 0.8916, 0.9063], ["O", 0.1447, 0.7906, 0.5923], ["Dy", 0.0883, 0.319, 0.8192], ["O", 0.9128, 0.5801, 0.6804], ["Dy", 0.1073, 0.4747, 0.2992], ["O", 0.2231, 0.7919, 0.7073], ["O", 0.2619, 0.3062, 0.7539], ["Hf", 0.2841, 0.7938, 0.3849], ["O", 0.4559, 0.1112, 0.663], ["O", 0.3693, 0.4009, 0.4097], ["O", 0.6795, 0.988, 0.458], ["O", 0.8615, 0.7602, 0.6066], ["O", 0.3261, 0.1283, 0.8456], ["O", 0.9767, 0.2209, 0.7404], ["O", 0.4779, 0.251, 0.4426], ["O", 0.5434, 0.7187, 0.4529], ["O", 0.5034, 0.5788, 0.7868], ["Dy", 0.2624, 0.6803, 0.6258], ["O", 0.6445, 0.5137, 0.2736], ["Hf", 0.2937, 0.2311, 0.4702], ["O", 0.7084, 0.7377, 0.3616], ["O", 0.376, 0.8424, 0.4648], ["Hf", 0.701, 0.4553, 0.683], ["O", 0.7305, 0.5172, 0.389], ["O", 0.4508, 0.8933, 0.6023], ["O", 0.2653, 0.3714, 0.5168], ["O", 0.918, 0.4697, 0.316], ["Dy", 0.8188, 0.0065, 0.7744], ["O", 0.5671, 0.2035, 0.3381], ["O", 0.9811, 0.1332, 0.5185], ["O", 0.2076, 0.8575, 0.8491], ["Dy", 0.973, 0.3994, 0.6921], ["Dy", 0.5409, 0.0889, 0.4298], ["O", 0.0257, 0.0815, 0.834], ["O", 0.0096, 0.9078, 0.3303], ["O", 0.6244, 0.4155, 0.7683], ["Dy", 0.6776, 0.1484, 0.6222], ["O", 0.7078, 0.8062, 0.8287], ["O", 0.2609, 0.8007, 0.2858], ["Dy", 0.7452, 0.3233, 0.8103], ["O", 0.7258, 0.3786, 0.6048], ["Dy", 0.708, 0.6488, 0.4573], ["Dy", 0.9357, 0.6051, 0.5789], ["O", 0.603, 0.0912, 0.2466], ["Hf", 0.089, 0.9222, 0.413], ["Dy", 0.0666, 0.3358, 0.5604], ["O", 0.3097, 0.1994, 0.2954], ["Hf", 0.3774, 0.4988, 0.7176], ["O", 0.9791, 0.4479, 0.7934], ["O", 0.9473, 0.7841, 0.7865], ["O", 0.4914, 0.6396, 0.65], ["O", 0.7226, 0.6548, 0.707], ["O", 0.9885, 0.2545, 0.2506], ["O", 0.482, 0.3979, 0.6676], ["O", 0.5831, 0.5296, 0.5349], ["Dy", 0.0833, 0.1379, 0.316], ["O", 0.2983, 0.9874, 0.381], ["Dy", 0.3901, 0.0525, 0.2904], ["O", 0.0486, 0.4141, 0.4718], ["Dy", 0.9212, 0.4859, 0.4211], ["Dy", 0.4126, 0.2131, 0.7394], ["Hf", 0.7221, 0.645, 0.7945], ["O", 0.8258, 0.529, 0.4959], ["O", 0.8136, 0.0472, 0.3498], ["Dy", 0.0341, 0.8275, 0.6822], ["O", 0.832, 0.1767, 0.8428], ["Dy", 0.1718, 0.6633, 0.7916], ["O", 0.3949, 0.2565, 0.5551], ["Dy", 0.922, 0.1779, 0.4348], ["Dy", 0.9764, 0.9494, 0.5478], ["O", 0.3735, 0.635, 0.5474], ["Hf", 0.7106, 0.804, 0.6516], ["Dy", 0.3217, 0.0194, 0.5797], ["O", 0.7766, 0.5358, 0.8569], ["O", 0.1827, 0.0299, 0.7382], ["O", 0.9003, 0.9449, 0.6962], ["O", 0.2269, 0.3713, 0.6354], ["Hf", 0.414, 0.4542, 0.5856], ["Hf", 0.4226, 0.9877, 0.8531], ["O", 0.8993, 0.2225, 0.6263], ["O", 0.2497, 0.5437, 0.8465], ["O", 0.5705, 0.1213, 0.5317], ["Dy", 0.471, 0.7088, 0.8547], ["Hf", 0.1083, 0.9636, 0.8169], ["O", 0.4127, 0.8253, 0.798], ["O", 0.7732, 0.2561, 0.4127], ["O", 0.2467, 0.5997, 0.3698], ["Dy", 0.6161, 0.3441, 0.5223], ["Dy", 0.3103, 0.5398, 0.4531], ["H", 0.9718, 0.2346, 0.2093], ["H", 0.6118, 0.0268, 0.2207], ["H", 0.3356, 0.789, 0.2695], ["H", 0.621, 0.4835, 0.2336], ["H", 0.7925, 0.1301, 0.8796], ["H", 0.3561, 0.2091, 0.8704], ["H", 0.8575, 0.593, 0.8809], ["H", 0.6491, 0.167, 0.9129]]}, "definitions": "The barrier for holes is the channel's valence edge less the insulator's, and that for electrons is the insulator's conduction edge less the channel's. By our own rule, the glass's valence edge passes over one filled level for every 20 anions, which in oxides usually puts it 0.2 to 0.7 eV under the highest, and with nitrogen can put it further. Its conduction edge passes over up to as many empty levels that are spread over fewer than ten atoms.", "run_times": ["r²SCAN and HSE06 on the channel in our DFT code, 2 runs (3 to 12 atoms): 8 to 30 s each on 16 vCPUs (AMD EPYC, Intel Xeon).", "melt, quench and vibrations of the glass with PET-MAD, 6 runs (98 atoms): 1,525 to 2,389 s each on 4 vCPUs (AMD EPYC).", "r²SCAN relaxation of the glass in our DFT code, 6 runs (98 atoms): 122 to 829 s each on 16 vCPUs (AMD EPYC).", "levels of the glass in our DFT code, once with HSE06 and twice with dielectric-dependent PBE0, 6 runs (98 atoms): 315 to 816 s each on 16 vCPUs (AMD EPYC, Intel Xeon).", "melt and quench of the film with PET-MAD, 16 runs (118 atoms): 1,806 to 2,232 s each on 4 vCPUs (AMD EPYC).", "relaxation of the sheet on the film with PET-MAD and D3, 16 runs (154 atoms): 450 to 944 s each on 4 vCPUs (AMD EPYC).", "r²SCAN+rVV10 relaxation of the stack in our DFT code, 16 runs (154 atoms): 80 to 267 s each on 16 vCPUs (AMD EPYC, Intel Xeon)."]}